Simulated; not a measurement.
{"formula": "Pd3CuGa", "space_group": "Cmcm", "property": "Bader charges", "method": {"name": "r²SCAN, with Bader's analysis of the density", "program": "our DFT code", "known_error": "In our tests on over 100 crystals, our DFT code's and VASP's mean charges of an element differed by 0.01 e in the median, and by about 0.3 e at most, in perchlorates, where our DFT code's match a calculation with all the electrons."}, "notes": ["Sites are numbered by element in the order of the structure's list, and are given only where an element's atoms differ by 0.05 e or more.", "A Bader charge is not an oxidation state: in a salt it's usually smaller, and in an alloy it also counts how the atoms share the space.", "Our own script averages the atoms' charges, and gives any maximum of the density on a bond between two like atoms of a non-metal or metalloid to those atoms.", "Electrons between the atoms, as in an electride, count as an atom's unless the density has a maximum there."], "structure": {"cell": {"a": 4.126, "b": 16.369, "c": 4.126}, "sites": [["Pd", "4c", 0, 0.0592, 0.25], ["Pd", "4c", 0, 0.2499, 0.25], ["Pd", "4c", 0, 0.4413, 0.25], ["Cu", "4c", 0, 0.6517, 0.25], ["Ga", "4c", 0, 0.8494, 0.25]], "relaxed_in": "r²SCAN", "starting_structure": "a calculated one from the Alexandria database"}, "values": {"mean_charges_e": {"Pd": -0.31, "Cu": 0.24, "Ga": 0.68}, "charges_of_unlike_sites_e": {"Pd1": -0.27, "Pd2": -0.39, "Pd3": -0.26}, "mean_basin_volumes_Å3": {"Pd": 15.9, "Cu": 10.8, "Ga": 11.2}}, "ground_state": {"method": "r²SCAN", "program": "our DFT code", "energy_above_hull_meV_per_atom": 6, "magnetic_order": "none"}, "run_times": {"this_property": ["Our DFT code, r²SCAN single point with Bader charges (10 atoms, 576 k-points): 48 s on 4 vCPUs (AMD EPYC)."]}}